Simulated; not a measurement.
{"formula": "Rb2HfF6", "space_group": "P-3m1", "property": "refractive index and optical absorption", "method": {"name": "r²SCAN by independent particles, moved to HSE06's gap, without excitons, local fields, phonons or spin–orbit coupling", "program": "dft", "known_error": "In our tests on 54 crystals with direct gaps over 1.2 eV, it missed the refractive index measured below the gap by 3% on average, while Abbe numbers were about a quarter too high, and absorption near the edge was often only half the measured."}, "notes": ["The onsets rest on HSE06's gap, which is too narrow in such halides, and leave out excitons, which lower a real edge and so take back part of that error. In our tests on five, that gap lay from 1.5 eV under the measured edge of absorption to 0.3 above it.", "The remaining notes are on the crystal's structure and ground state.", "The gap of a halide in r²SCAN is typically 25 to 35% too narrow, by our tests."], "values": {"refractive_index_at_long_wavelengths": 1.48, "electronic_permittivity": 2.18, "refractive_index_at_589_nm": 1.48, "refractive_index_at_589_nm_by_polarisation": {"across c": 1.49, "along c": 1.47}, "birefringence_at_long_wavelengths": 0.016, "birefringence_at_589_nm": 0.017, "abbe_number": 97, "onset_of_direct_absorption_at_1_per_μm_eV": 9.75, "onset_above_band_gap_eV": 0.22, "onset_of_direct_absorption_at_10_per_μm_eV": 9.94, "direct_absorption_at_589_nm_per_μm": 0, "efficiency_of_an_ideal_solar_cell_0.5_μm_thick_by_direct_absorption_percent": 0.0}, "structure": {"cell": {"a": 6.106, "c": 4.773}, "sites": [["Rb", "2d", "1/3", "2/3", 0.3032], ["Hf", "1a", 0, 0, 0], ["F", "6i", 0.1584, 0.8416, 0.7698]], "relaxed_in": "r²SCAN", "starting_structure": "a measured one from the Crystallography Open Database"}, "ground_state": {"method": "r²SCAN", "program": "dft", "energy_above_hull_meV_per_atom": 0, "magnetic_order": "none"}, "notes_on_the_results": {"notes": ["Every transition is moved up by 1.35 eV, which makes the least direct gap 9.55 eV, as in HSE06. That is also its band gap, to within 0.02 eV.", "The transition across r²SCAN's least direct gap, at Γ, is weak: its Kane energy 2|p|²/m is 0.64 eV, as a mean over polarisations (0.00 across c and 1.9 along c). That is summed over the 2 transitions within about 0.03 eV of the lowest. The first transition at that point whose mean Kane energy is 1 eV or more lies 0.21 eV higher.", "Some polarisation reaches 1 per μm at 9.63 eV, and at 9.88 eV all of them do, a spread of 0.24 eV. By axis, it is first reached at 9.75 eV across c and 9.63 eV along c. In between, the strongest absorption falls back to 0.81 per μm, at 9.74 eV.", "Up to 17 eV, the mean ε₂, smoothed, has peaks of 3.9 at 10.5 eV, 2.3 at 13.2 eV and 2.5 at 15.4 eV."]}, "run_times": {"this_property": ["HSE06 single point with band energies (9 atoms, 36 k-points, bands at 3 k-points): 11 s on 16 vCPUs (AMD EPYC).", "r²SCAN single point with independent-particle optics, 2 runs (9 atoms, 150 k-points): 9 s (1 k-point for the optics, 31 empty bands) and 4.8 min (44 empty bands) on 4 vCPUs (AMD EPYC).", "Together these used 23 vCPU-minutes."]}}